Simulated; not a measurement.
{"formula": "Pr6Ti2O6S7", "space_group": "P2_1/m", "property": "effective masses", "method": {"name": "r²SCAN without spin–orbit coupling or phonons, as the bare bands' conductivity masses, averaged over each edge's carriers at 300 K", "program": "Our DFT code and BoltzTraP2 26.3.1", "known_error": "We have no test with 4f electrons in the core, and in our tests against HSE06 with spin–orbit coupling, r²SCAN's mean masses were 8% off for the electrons of 12 semiconductors and 13% off for the holes of nine, which were mostly too light."}, "notes": ["A carrier's mass is the harmonic mean over directions.", "The distance to the next band is the least at one k-point, among the states within 0.1 eV of the edge.", "Real 4f levels, which are left out, can lie within the gap, and then take the place of a band edge.", "The remaining notes are on the crystal's structure and ground state.", "Pr is calculated as trivalent, with its 4f electrons held in the core, so their moment and levels are left out. Its PAW file is pslibrary's, regenerated with an added f projector that was set by agreement with VASP.", "Pr's filled 4f level can really lie above the anions' bands, and narrow the gap greatly.", "The gap in r²SCAN is typically 20 to 30% too narrow, by our tests."], "values": {"electron_mass_mₑ": 1.0, "electron_masses_by_direction_mₑ": {"along b": 0.59, "at 2° from the normal to the bc plane": 1.3, "at 2° from c": 1.9}, "electron_density_of_states_mass_mₑ": 0.98, "effective_density_of_conduction_states_at_300_K_per_cm3": 2.5e+19, "conduction_bottom_at": "Γ", "distance_to_the_next_conduction_band_eV": 0.04, "hole_mass_mₑ": 1.7, "hole_masses_by_direction_mₑ": {"at 6° from [10−1]": 0.93, "along b": 2.6, "at 12° from [101]": 3.4}, "hole_density_of_states_mass_mₑ": 1.6, "effective_density_of_valence_states_at_300_K_per_cm3": 5.3e+19, "valence_top_at": "Γ", "distance_to_the_next_valence_band_eV": 0.08}, "structure": {"cell": {"a": 12.104, "b": 3.923, "c": 16.677, "beta": 97.68}, "sites": [["Pr", "2e", 0.0244, 0.25, 0.2085], ["Pr", "2e", 0.094, 0.25, 0.6189], ["Pr", "2e", 0.4367, 0.25, 0.6087], ["Pr", "2e", 0.4762, 0.25, 0.8757], ["Pr", "2e", 0.7813, 0.25, 0.6254], ["Pr", "2e", 0.8213, 0.25, 0.9733], ["Ti", "2e", 0.2948, 0.25, 0.1862], ["Ti", "2e", 0.7221, 0.25, 0.2654], ["O", "2e", 0.1669, 0.25, 0.1141], ["O", "2e", 0.226, 0.25, 0.2753], ["O", "2e", 0.2943, 0.25, 0.7166], ["O", "2e", 0.6829, 0.25, 0.8299], ["O", "2e", 0.8705, 0.25, 0.2894], ["O", "2e", 0.953, 0.25, 0.7143], ["S", "2e", 0.0528, 0.25, 0.9201], ["S", "2e", 0.0787, 0.25, 0.4404], ["S", "2e", 0.3835, 0.25, 0.0367], ["S", "2e", 0.4003, 0.25, 0.4324], ["S", "2e", 0.5016, 0.25, 0.2548], ["S", "2e", 0.7029, 0.25, 0.1271], ["S", "2e", 0.7332, 0.25, 0.4286]], "relaxed_in": "r²SCAN", "starting_structure": "a measured one from the Crystallography Open Database"}, "ground_state": {"method": "r²SCAN", "program": "our DFT code", "energy_above_hull_meV_per_atom": 2, "magnetic_order_without_4f_moments": "none"}, "run_times": {"this_property": ["Our DFT code, r²SCAN single point with band energies, 5 runs (42 atoms, 12 k-points): from 20 s (bands at 25 k-points) to 2.7 min (bands at 320 k-points) on 16 vCPUs (AMD EPYC), summing to 7.3 min.", "BoltzTraP2, band interpolation and Boltzmann transport (42 atoms, 10 bands, 303 irreducible k-points): 3 s on 4 vCPUs (AMD EPYC).", "Together these used 2.0 vCPU-hours."]}}